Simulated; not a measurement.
{"formula": "MgZn2S3", "space_group": "Imm2", "property": "band gap", "method": {"name": "HSE06, without phonons or spin–orbit coupling, but for the values that name the coupling", "program": "dft", "known_error": "In our tests on 150 semiconductors to which it gave 1 to 4 eV, HSE06 missed the measured gap by 0.3 eV on average, and was up to about 1 eV too narrow in ionic ones."}, "values": {"band_gap_eV": 3.7, "gap_type": "direct", "valence_top_at": "Γ", "conduction_bottom_at": "Γ", "least_direct_gap_eV": 3.7, "band_gap_with_spin_orbit_eV": 3.68}, "structure": {"cell": {"a": 3.869, "b": 11.629, "c": 5.489}, "sites": [["Mg", "2a", 0, 0, 0], ["Zn", "4d", 0, 0.3316, 0.001], ["S", "2b", 0, 0.5, 0.2335], ["S", "4d", 0, 0.1716, 0.2585]], "relaxed_in": "r²SCAN", "starting_structure": "a calculated one from the Alexandria database"}, "ground_state": {"method": "r²SCAN", "program": "dft", "energy_above_hull_meV_per_atom": 21, "band_gap_eV": 3.1, "magnetic_order": "none"}, "notes_on_the_results": {"notes": ["The gap with spin–orbit coupling is HSE06's, less the 0.02 eV that the coupling takes from the gap in r²SCAN on this structure."]}, "run_times": {"this_property": ["HSE06 single point (6 atoms, 48 k-points): 18 s on 16 vCPUs (AMD EPYC).", "r²SCAN+SOC single point with band energies (6 atoms, 72 k-points, with a search for the band edges): 36 s on 16 vCPUs (AMD EPYC).", "Together these used 14 vCPU-minutes.", "Of these, the runs added for a study of the band edges with spin–orbit coupling used 9.6 vCPU-minutes."]}}